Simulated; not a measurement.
{"formula": "Sn3Ge", "space_group": "P-4m2", "property": "dilute substitutional solute", "of": {"solute": "P"}, "method": {"name": "r²SCAN supercell, relaxed in a fixed cell and corrected for its strain", "program": "dft", "known_error": "In pure non-magnetic metals, plain r²SCAN missed 22 measured heats of solution by 0.13 eV on average and up to 0.5, 32 changes of volume by 0.6 Å³ and up to 3.8, with transition metals' the worst, and 18 bindings with a vacancy by 0.07 eV and up to 0.2, and all three heats at saturation were 0.3 to 0.7 eV too high; no compound was checked."}, "notes": ["One atom of P took the place of one of Sn or Ge in a supercell of 48 atoms that repeats every 11.9 Å, and the atoms were relaxed in the fixed cell. Each of three unlike sites was calculated.", "No site between the atoms was calculated. Each relaxation kept its starting symmetry, so a lower form with less would have been missed. Zero-point motion and the entropy of vibrations are left out.", "An element's sites are numbered in the order in which the structure lists them.", "The values leave out spin–orbit coupling.", "The remaining notes are on the crystal's structure and ground state.", "r²SCAN puts grey tin, the reference for Sn, about 0.1 eV per atom too far below white tin, the metal (against the real difference in Mehl et al., arXiv:2010.07168). So a metal's formation energy can be about 0.1 eV too high for each Sn atom, as our fit to measured intermetallics also finds, with a wide scatter. That changes its energy above the hull only where elemental Sn is a competing phase."], "values": {"replaces": "Sn", "site": ["Sn", "1a", 0, 0, 0], "heat_of_solution_from_its_element_eV": 0.33, "chemical_potential_of_the_replaced_atom_for_that_heat_from_its_element_eV": 0.0, "heat_of_solution_at_saturation_eV": 0.44, "change_of_volume_Å3_per_solute_atom": -11.2}, "structure": {"cell": {"a": 4.486, "c": 6.37}, "sites": [["Sn", "1a", 0, 0, 0], ["Sn", "2g", 0, 0.5, 0.266], ["Ge", "1c", 0.5, 0.5, 0.5]], "relaxed_in": "r²SCAN", "starting_structure": "an ordered model of a disordered alloy, made by putting other elements into a structure from the Materials Project or the Crystallography Open Database and relaxing it with the learned potential PET-OMat"}, "ground_state": {"method": "r²SCAN", "program": "dft", "energy_above_hull_meV_per_atom": 40, "magnetic_order": "none"}, "notes_on_the_results": {"notes": ["Its heat of solution on Sn1 is 0.33 eV, counted from black P (space group Cmce; measured enthalpies usually start from red P or else from white P, which lies higher). That is for the growth of the host that favours the solute most, with a chemical potential, counted from the element at 0 K, of 0.00 eV for Sn, in equilibrium with elemental Ge. It would be 0.39 eV on Ge and 0.66 eV on Sn2, in the growth that favours each. At saturation the heat on Sn1 is 0.44 eV, with chemical potentials, counted from the elements at 0 K, of −0.11 eV for P and 0.00 eV for Sn, in equilibrium with elemental Ge and solid SnP from our own calculations. That heat depends on how stable solid SnP really is, for which only a predicted structure was used. The higher that is, the less dissolves. The host lies 40 meV per atom above its competing phases, which set the chemical potentials. Its own atoms' are on average that much higher, and one element's may be several times that, which would shift the heats.", "Relaxing moves the nearest atoms: 4 Sn by 0.15 Å inwards on average. By the cell's stress and the host's bulk modulus, each atom of P would shrink the crystal by 11.2 Å³, or 35% of a mean atom's volume. No moment was put on the solute."]}, "run_times": {"this_property": ["Choice of a supercell: 3 s on 16 vCPUs (Intel Xeon).", "r²SCAN single point, 6 runs: from 22 s (4 atoms, 1,152 k-points) to 3.5 min (48 atoms, 96 k-points) on 16 vCPUs (AMD EPYC), summing to 10 min.", "r²SCAN relaxation in a fixed cell, 6 runs (48 atoms, 12 k-points): from 40 s (4 steps) to 63 s (5 steps) on 16 vCPUs (AMD EPYC), summing to 5.4 min.", "Together these used 4.3 vCPU-hours.", "Its runs, timed or not, include those on the perfect crystal, but not any shared ones behind its elements' energies and its competing phases."]}}